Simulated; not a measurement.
{"property": "core-level binding energies and their shifts (XPS)", "surface": "bare Si(111), with adatoms and rest atoms (2×2)", "species": "AlMe2Cl (chlorodimethylaluminium), after a reaction on the surface. It is split into CH3AlCl (bonded to the surface's Si) and CH3 (bonded to the surface's Si). Within the adsorbate 1 Al–C bond opened. Within the slab 3 Si–Si bonds opened and 2 Si–Si bonds formed.", "structure_from": "r²SCAN+rVV10 in our DFT code relaxed it, after a search with a learned potential. That search was for the whole adsorbate and met this product on the way, so other products may lie lower, and the barrier to it wasn't calculated. In that functional it lies at -2.63 eV from the clean slab and the free adsorbate.", "series": ["Core levels of the products of the adsorption of the methylaluminium chlorides on bare Si(111), with adatoms and rest atoms (2×2), changing the number of Cl", "Core levels of the products of the adsorption of compounds of Al on bare Si(111), with adatoms and rest atoms (2×2), changing the ligands", "Core levels of the products of the adsorption of AlMe2Cl on Si(111), changing how the surface is ended"], "slab": "The slab was cut from the bulk crystal, with 3 bilayers, adatoms on T4 sites and an H-capped back. The lowest bilayer and its H are held. Here its cell has 75 Si, 18 H, Al, 2 C and Cl in all, on 1.54 nm², which makes 0.65 of the added species per nm². The (2×2) pattern is a model of the real face's larger 7×7 reconstruction.", "definition": "A binding energy is the energy that takes one electron out of that atom's core shell, with the other electrons relaxed and the nuclei held, as in the main line of an X-ray photoelectron spectrum (XPS). It counts from the clean face's vacuum level, with the substrate's own lines held where they are on the clean face, as spectra are aligned in practice. A measured spectrum counts from the sample's Fermi level, and so lies several eV lower, so it's the distances between the lines here, the substrate's included, that compare with one. A shift is this line less the other, so that a positive one is a higher binding energy. Its initial-state part is the change in the depth of the shell's Kohn–Sham level without a hole, and its final-state part is the rest, which is negative where the hole is better screened. Satellites, multiplets and vibrations are left out.", "method": "Plane-wave PAW DFT in VASP 6.6.1, in r²SCAN, HSE06 and PBEsol, all on that one structure, with a cutoff of 450 eV, real-space projectors, Gaussian smearing of 0.05 eV, a shifted 2×2 mesh, and the Coulomb kernel cut off across the vacuum. The PAW files are Si_GW, H, Al_GW, C and Cl_GW. Each energy is the difference of two self-consistent total energies, with and without the hole (ΔSCF). The hole is spherical and has no spin, and the rest of the core is frozen. The runs have no spin. The electron leaves the slab. Our own classical correction turns the thin slab, with a hole in every cell, into a thick solid with one hole. It treats the hole as a charge in a layered dielectric (after Komsa and Pasquarello, Phys. Rev. Lett. 110, 095505, 2013), whose permittivity is the slab's own answer to a field in r²SCAN. With a hole the bands' fillings are held, with few or no empty bands, so VASP's warnings of too few bands and of their order are expected. The energy is minimised until a step gains under 3 meV, or for at most 16 steps (twice, if those still gain over 30), in PBEsol from the ground state's orbitals, and then in each other functional from the last one's. That aims at the state which grows out of the ground state, though where the hole pulls an empty level down, electrons can drift into it. HSE06 took one point of that mesh, plus r²SCAN's change from there to the whole mesh. Charges are Bader's, from critic2, and count the hole's own. They're only a rough guide to a shift, since a hole makes its atom's basin swell, and the border between two atoms of one element moves easily. So a species' gain of Bader electrons overstates what the hole draws from the slab, most of all where its atom is bonded to the surface. A bond here is a distance within about 0.4 Å of the sum of two covalent radii. For H that is 0.3 Å, so a line's fragment may be named without an H that bridges to the surface.", "scale": "The calculation gives only differences, so each functional is made to match one measured line of each element, which no shift depends on: Al 2p3/2 at 72.7 eV from the Fermi level in aluminium (as given by Preobrajenski et al., 2021), with HSE06 made to match r²SCAN on AlCl3 gas instead; Cl 2p3/2 at 207.39 eV in HCl gas (as given by Beach, 1985); C 1s at 290.84 eV in CH4 gas (as given by Wang and Chong, 2025); Si 2p3/2 at 107.1 eV in SiH4 gas (our estimate from the 107.3 eV that Ozaki et al., 2016 give for Si 2p, which we take for the doublet's centre). ", "known_errors": "Our lab check was on bare and ended faces of Si, Ge, diamond and SiC, small organic molecules on Si and Ge, and bare III–V faces. r²SCAN missed 31 measured shifts between two lines of one element in one sample by 0.12 eV on average, or 25% of their mean size (HSE06 by 0.12 eV and PBEsol by 0.14 eV), and by 0.6 at most, and had the right sign in 24 of the 25 of 0.2 eV or more. It missed 6 distances between lines of unlike elements by 0.17 eV on average, or 0.06% (HSE06 by 0.16 eV and PBEsol by 0.24 eV), and by 0.3 at most. In a change of those from one species or surface to another it missed by 0.23 eV, or 25% of the changes' mean size. That met our own marks. It had no case like this one, with such a species on this sort of substrate, so these values' errors may be larger. The scale of Al is set in a metallic crystal, and carries over to other materials less well. On such scales r²SCAN's binding energies of gases were off from measurements by -0.1 to +0.1 eV for Sn, -1.2 to -0.3 eV for Ti, -1.1 to -0.3 eV for Cr, +0.3 to +0.4 eV for Fe and +0.2 to +0.9 eV for Co (at most 0.3%), and no other element was tested. A distance between such a line and another element's has that error too, and shifts between like compounds should be surer. On the molecules by which we chose the PAW files, r²SCAN's shifts differed on average from those of all-electron PySCF, whose whole core relaxes, by 0.15 eV for Al (6%; 6 molecules; 0.09 eV in the final-state part alone), 0.09 eV for Cl (3%; 7 molecules; 0.03 eV in the final-state part alone), 0.05 eV for C (1%; 10 molecules; 0.03 eV in the final-state part alone) and 0.18 eV for Si (7%; 6 molecules; 0.11 eV in the final-state part alone). In tests on a few insulators and semiconductors, a line moved by 0.03 eV on average and 0.16 at most with the holes twice as far apart, at the same coverage (21 holes, in PBEsol); by 0.03 eV on average and 0.10 at most with a thicker slab (9 holes, in PBEsol); by 0.01 eV on average and 0.08 at most with a finer k-mesh (15 holes, in PBEsol); by 0.03 eV on average and 0.13 at most with a cutoff of 600 eV and exact projectors (9 holes, in r²SCAN). No shift of a surface species from a free molecule was checked against measurements, and such a one also has the error of the face's vacuum level. The lines are for this coverage, and include the field of the species in the other cells. In three PBEsol tests outside metals, a quarter of the coverage moved a line by 0.14 to 0.37 eV, or 14 to 27% of the species' change to the vacuum level. A line also depends on its structure: bonds 0.02 Å shorter moved one molecule's Hf 4f by 0.22 eV.", "substrate": {"about": "Its own lines are of a hole on one atom near the clean slab's middle, which is only 4 Å under its outermost atoms, moved by their initial-state shifts to the mean of that element's atoms there.", "binding_energy_eV": {"Si 2p3/2": {"r²SCAN": 104.08, "HSE06": 104.1, "PBEsol": 104.23}}, "electronic_permittivity_in_the_slab's_middle_in_r²SCAN": 13.5, "change_of_the_vacuum_level_from_the_clean_face's_in_r²SCAN_eV": -0.42}, "lines": [{"line": "Al 2p3/2", "atom": "Al1", "which_is": "Al in CH3AlCl, bonded to C and Cl, and to 2 Si of the surface", "atoms_like_it_with_itself": 1, "bond_lengths_ang": {"C": [1.95], "Cl": [2.46], "surface Si": [2.54, 2.55]}, "height_over_the_clean_face's_outermost_heavy_atom_ang": 0.8, "binding_energy_eV": {"r²SCAN": 78.22, "HSE06": 78.17, "PBEsol": 78.16}, "shifts": [{"from": "free AlMe2Cl's Al bonded to 2 C and Cl", "eV": {"r²SCAN": -2.23, "HSE06": -2.26, "PBEsol": -2.21}, "initial-state_part_in_r²SCAN_eV": 0.65, "final-state_part_in_r²SCAN_eV": -2.88}], "in_r²SCAN": {"bader_charge_without_and_with_the_hole_e": [2.01, 0.99], "species'_gain_of_bader_electrons_with_the_hole": 1.63, "correction_for_the_hole's_images_already_included_eV": 1.97}}, {"line": "Cl 2p3/2", "atom": "Cl2", "which_is": "Cl in CH3AlCl, bonded to Al, and to Si of the surface", "atoms_like_it_with_itself": 1, "bond_lengths_ang": {"Al": [2.46], "surface Si": [2.24]}, "height_over_the_clean_face's_outermost_heavy_atom_ang": 0.9, "binding_energy_eV": {"r²SCAN": 204.71, "HSE06": 204.63, "PBEsol": 204.63}, "shifts": [{"from": "free AlMe2Cl's Cl bonded to Al", "eV": {"r²SCAN": -0.64, "HSE06": -0.7, "PBEsol": -0.74}, "initial-state_part_in_r²SCAN_eV": 1.92, "final-state_part_in_r²SCAN_eV": -2.56}], "in_r²SCAN": {"bader_charge_without_and_with_the_hole_e": [-0.8, -0.1], "species'_gain_of_bader_electrons_with_the_hole": 0.32, "correction_for_the_hole's_images_already_included_eV": 1.99}}, {"line": "C 1s", "atom": "C3", "which_is": "C in CH3, bonded to 3 H, and to Si of the surface", "atoms_like_it_with_itself": 1, "bond_lengths_ang": {"H": [1.09, 1.09, 1.09], "surface Si": [1.88]}, "height_over_the_clean_face's_outermost_heavy_atom_ang": 2.2, "binding_energy_eV": {"r²SCAN": 288.97, "HSE06": 288.94, "PBEsol": 289.0}, "shifts": [{"from": "free AlMe2Cl's C bonded to 3 H and Al", "eV": {"r²SCAN": -0.94, "HSE06": -1.0, "PBEsol": -1.0}, "initial-state_part_in_r²SCAN_eV": 1.03, "final-state_part_in_r²SCAN_eV": -1.97}], "in_r²SCAN": {"bader_charge_without_and_with_the_hole_e": [-0.72, -1.4], "species'_gain_of_bader_electrons_with_the_hole": 0.28, "correction_for_the_hole's_images_already_included_eV": 2.23}}, {"line": "C 1s", "atom": "C4", "which_is": "C in CH3AlCl, bonded to 3 H and Al", "atoms_like_it_with_itself": 1, "bond_lengths_ang": {"H": [1.09, 1.09, 1.09], "Al": [1.95]}, "height_over_the_clean_face's_outermost_heavy_atom_ang": 2.6, "binding_energy_eV": {"r²SCAN": 288.51, "HSE06": 288.49, "PBEsol": 288.59}, "shifts": [{"from": "free AlMe2Cl's C bonded to 3 H and Al", "eV": {"r²SCAN": -1.39, "HSE06": -1.45, "PBEsol": -1.4}, "initial-state_part_in_r²SCAN_eV": 0.3, "final-state_part_in_r²SCAN_eV": -1.69}], "in_r²SCAN": {"bader_charge_without_and_with_the_hole_e": [-0.8, -1.36], "species'_gain_of_bader_electrons_with_the_hole": 0.38, "correction_for_the_hole's_images_already_included_eV": 2.36}}, {"line": "Si 2p3/2", "atom": "Si5", "which_is": "surface Si bonded to 3 Si, and to Cl of the species", "atoms_like_it_with_itself": 1, "bond_lengths_ang": {"Si": [2.38, 2.38, 2.39], "species Cl": [2.24]}, "height_over_the_clean_face's_outermost_heavy_atom_ang": -1.3, "binding_energy_eV": {"r²SCAN": 105.13, "HSE06": 105.21, "PBEsol": 105.18}, "shifts": [{"from": "the substrate's own line", "eV": {"r²SCAN": 1.05, "HSE06": 1.11, "PBEsol": 0.95}, "initial-state_part_in_r²SCAN_eV": 0.93, "final-state_part_in_r²SCAN_eV": 0.12}], "in_r²SCAN": {"bader_charge_without_and_with_the_hole_e": [0.2, -0.7], "correction_for_the_hole's_images_already_included_eV": 1.82}}, {"line": "Si 2p3/2", "atom": "Si6", "which_is": "surface Si bonded to 3 Si, and to Al of the species", "atoms_like_it_with_itself": 2, "bond_lengths_ang": {"Si": [2.36, 2.38, 2.39], "species Al": [2.54]}, "height_over_the_clean_face's_outermost_heavy_atom_ang": -1.1, "binding_energy_eV": {"r²SCAN": 103.79, "HSE06": 103.83, "PBEsol": 103.98}, "shifts": [{"from": "the substrate's own line", "eV": {"r²SCAN": -0.29, "HSE06": -0.27, "PBEsol": -0.25}, "initial-state_part_in_r²SCAN_eV": -0.3, "final-state_part_in_r²SCAN_eV": 0.01}], "in_r²SCAN": {"bader_charge_without_and_with_the_hole_e": [-0.38, -1.51], "correction_for_the_hole's_images_already_included_eV": 1.84}}, {"line": "Si 2p3/2", "atom": "Si7", "which_is": "surface Si bonded to 3 Si, and to C of the species", "atoms_like_it_with_itself": 1, "bond_lengths_ang": {"Si": [2.42, 2.44, 2.48], "species C": [1.88]}, "height_over_the_clean_face's_outermost_heavy_atom_ang": 0.3, "binding_energy_eV": {"r²SCAN": 104.51, "HSE06": 104.54, "PBEsol": 104.59}, "shifts": [{"from": "the substrate's own line", "eV": {"r²SCAN": 0.43, "HSE06": 0.44, "PBEsol": 0.36}, "initial-state_part_in_r²SCAN_eV": 0.49, "final-state_part_in_r²SCAN_eV": -0.06}], "in_r²SCAN": {"bader_charge_without_and_with_the_hole_e": [0.81, -0.36], "correction_for_the_hole's_images_already_included_eV": 1.87}}, {"line": "Si 2p3/2", "atom": "Si8", "which_is": "surface Si bonded to 4 Si", "atoms_like_it_with_itself": 2, "bond_lengths_ang": {"Si": [2.34, 2.38, 2.39, 2.44]}, "height_over_the_clean_face's_outermost_heavy_atom_ang": -1.1, "binding_energy_eV": {"r²SCAN": 104.13, "HSE06": 104.17, "PBEsol": 104.27}, "shifts": [{"from": "the substrate's own line", "eV": {"r²SCAN": 0.05, "HSE06": 0.06, "PBEsol": 0.05}, "initial-state_part_in_r²SCAN_eV": 0.05, "final-state_part_in_r²SCAN_eV": 0.0}], "in_r²SCAN": {"bader_charge_without_and_with_the_hole_e": [-0.04, -1.38], "range_of_the_like_atoms'_initial-state_shifts_from_this_one_eV": [0.0, 0.09], "correction_for_the_hole's_images_already_included_eV": 1.83}}, {"line": "Si 2p3/2", "atom": "Si9", "which_is": "surface Si bonded to 4 Si", "atoms_like_it_with_itself": 1, "bond_lengths_ang": {"Si": [2.38, 2.45, 2.48, 2.56]}, "height_over_the_clean_face's_outermost_heavy_atom_ang": -1.0, "binding_energy_eV": {"r²SCAN": 104.5, "HSE06": 104.55, "PBEsol": 104.61}, "shifts": [{"from": "the substrate's own line", "eV": {"r²SCAN": 0.42, "HSE06": 0.45, "PBEsol": 0.39}, "initial-state_part_in_r²SCAN_eV": 0.51, "final-state_part_in_r²SCAN_eV": -0.09}], "in_r²SCAN": {"bader_charge_without_and_with_the_hole_e": [-0.04, -1.1], "correction_for_the_hole's_images_already_included_eV": 1.82}}], "agreement_of_the_functionals": {"shifts_whose_sign_they_agree_on": 8, "shifts_whose_sign_they_disagree_on": 0, "other_shifts_within_0.1_eV_of_zero_in_one_or_more": 1, "their_mean_span": "0.07 eV, or 8% of the shifts' mean size"}, "clean_face's_top_atoms'_binding_energies_in_r²SCAN_eV": ["Si bonded to 4 Si, 0.0 Å deep: 104.58", "Si bonded to 3 Si, 0.7 Å deep: 103.16", "Si bonded to 4 Si, 1.3 Å deep: 104.15", "Si bonded to 4 Si, 1.8 Å deep: 104.14"], "structure": {"about": "In Å, with z along the outward normal. The atoms with lines are numbered, and the rest of the species and the slab's nearest atoms follow.", "cell_ang": [[13.315, 0.0, 0.0], [-6.657, 11.531, 0.0], [0.0, 0.0, 23.0]], "atoms": ["Al1 0.00 0.00 0.00", "Cl2 -1.23 -2.13 0.13", "C3 -5.82 1.19 1.43", "C4 0.25 0.43 1.88", "Si5 -1.49 -2.55 -2.05", "Si6 -1.32 1.22 -1.80", "Si7 -5.86 1.19 -0.45", "Si8 -4.91 2.93 -1.87", "Si9 -7.95 1.31 -1.77", "H 0.82 -0.35 2.40", "H -0.70 0.55 2.40", "H 0.81 1.36 1.98", "H -6.25 0.27 1.82", "H -6.41 2.04 1.81", "H -4.80 1.28 1.79", "Si -6.00 1.29 -3.14", "Si 0.82 1.32 -2.81", "Si -2.64 -0.56 -2.68", "Si -5.94 4.98 -2.51", "Si 0.80 -2.55 -2.69", "Si -2.73 -4.53 -2.53", "Si -2.61 3.12 -2.48", "Si -4.97 -0.48 -1.96", "Si -9.28 -0.62 -2.45", "Si 1.74 -0.57 -1.77", "Si -9.26 3.14 -0.55", "Si -9.28 3.33 -3.03"]}, "run_times": ["the ground state of a slab in VASP, in PBEsol and then r²SCAN, with its answer to a field (97 atoms): 995 s on 16 vCPUs (AMD EPYC).", "the ground state of a slab in VASP, in PBEsol and then r²SCAN and then HSE06 (97 atoms): 1,102 s on 16 vCPUs (Intel Xeon).", "a core hole of a slab in VASP, in PBEsol and then r²SCAN, 9 runs (97 atoms): 391 to 625 s each on 16 vCPUs (AMD EPYC, Intel Xeon).", "a core hole of a slab in VASP, in PBEsol and then r²SCAN and then HSE06, 9 runs (97 atoms): 500 to 842 s each on 16 vCPUs (AMD EPYC, Intel Xeon)."]}